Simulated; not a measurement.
{"formula": "MgHg3S4", "space_group": "P-43m", "property": "lattice thermal conductivity", "of": {"temperature_K": 600}, "method": {"name": "the phonons' Boltzmann equation with three-phonon, four-phonon and isotope scattering, and wave-like tunnelling between branches, on forces from r²SCAN+rVV10", "program": "The DFT code, phono3py 4.13 and FourPhonon 1.3, with our own scripts for the force constants", "known_error": "In our tests near 300 K, some in PBEsol, crystals that were too anharmonic for this method or had imaginary modes came out at 0.3 to 4 times the measured value."}, "notes": ["Mg and Hg are ordered here on sites with like surroundings, over which a real sample may mix them at random. The conductivity is the ordered model's. Scattering by disorder is left out, so the disordered alloy's may be several times lower, above all where it mixes unlike masses.", "Wavevectors q are in the reciprocal axes of the conventional cell.", "The values leave out spin–orbit coupling.", "The remaining notes are on the crystal's structure and ground state.", "Without spin–orbit coupling, a narrow gap in r²SCAN+rVV10 of a compound of Sb, Te, Hg or Tl can be too wide as well as too narrow."], "caution": "Some of these results are doubtful; see the notes after them.", "structure": {"cell": {"a": 5.83}, "sites": [["Mg", "1a", 0, 0, 0], ["Hg", "3c", 0, 0.5, 0.5], ["S", "4e", 0.2422, 0.2422, 0.2422]], "relaxed_in": "r²SCAN+rVV10", "starting_structure": "a calculated one from the Alexandria database"}, "values": {"conductivity_W_per_m_K": null}, "ground_state": {"method": "r²SCAN+rVV10", "program": "dft", "energy_above_hull_meV_per_atom": 54, "magnetic_order": "none"}, "notes_on_the_results": {"notes": ["The conductivity isn't settled, since in displacements as large as thermal motion's at 600 K the cubic forces are 36.5% of the harmonic ones, and we trust force constants of the lattice at rest only up to 30%. The fitted force constants give no imaginary phonon.", "Its phonons' widths are on average 24.7% of their frequencies, counting none as over 100%, where we trust this perturbation theory only up to 8%. Without four-phonon scattering, whose calculated rates are unsure once they are so high, the mean width would be 8.9%. The solution itself came to 0.34 W/(m K), as a mean over directions. That and the figures below may be far off, and count as no values. In our tests, crystals that were too anharmonic mostly came out at 0.4 to 0.9 times their measured conductivities, but CuI at 4 times. The force constants were fitted to the forces in 78 randomly displaced supercells, with Born charges found by perturbation theory with r²SCAN.", "The heat capacity is 1.64 MJ/(m³ K). In displacements as large as classical thermal motion's, the cubic forces are 37% of the harmonic ones. The strongest bonds set that figure, which says little of a loosely held atom. Over all the modes, most of which carry little heat, the phonons' widths are on average 24.7% of their frequencies, and would be 8.9% without four-phonon scattering. Four-phonon collisions make 68% of the scattering of those that carry the heat.", "Half of the heat is carried by phonons below 32 cm⁻¹, and nine tenths below 228, in a spectrum that reaches 363 and whose widest gap runs from 89 to 143. Half is carried by free paths of over 0.93 nm, in modes that hold 1.5% of the heat capacity. Half is carried by phonons that are faster than 1.3 km/s, and half by those that live longer than 0.72 ps. These medians follow whichever modes still carry the heat, so more scattering can raise them.", "By frequency, in steps of 50 cm⁻¹ from zero, the shares of the heat are 62, 21, 1, 5, 5 and 4%, with 2% above 300. By branch, counted from the lowest at each wavevector, the first 6 carry 13, 6, 5, 2, 2 and 29%, and the other 18 together 43%.", "These are the 8 modes with the largest shares of the heat on this mesh of 1,331 wavevectors, each with its number of equivalent wavevectors, its frequency, speed and lifetime, and their joint share: branch 6 at q = (1/11, 0, 0), ×6, 17 cm⁻¹, 3.1 km/s, 8.3 ps, 13.5%; branch 6 at q = (1/11, 1/11, 0), ×12, 25 cm⁻¹, 3.0 km/s, 3.2 ps, 8.1%; branch 1 at q = (2/11, 1/11, 0), ×24, 13 cm⁻¹, 1.3 km/s, 4.0 ps, 2.9%; branch 1 at q = (1/11, 1/11, 0), ×12, 7 cm⁻¹, 0.95 km/s, 11 ps, 2.8%; branch 2 at q = (1/11, 0, 0), ×6, 8 cm⁻¹, 1.5 km/s, 6.6 ps, 2.4%; branch 1 at q = (1/11, 0, 0), ×6, 8 cm⁻¹, 1.5 km/s, 6.6 ps, 2.4%; branch 6 at q = (2/11, 1/11, 0), ×24, 36 cm⁻¹, 2.1 km/s, 1.1 ps, 2.2%; branch 6 at q = (1/11, 1/11, 1/11), ×8, 33 cm⁻¹, 2.7 km/s, 1.6 ps, 1.9%. The modes nearest Γ also stand for the longer waves that the mesh misses, so their shares, and those of the lowest frequencies, depend on the mesh. The four-phonon rates are sampled at random, so the lifetime and share of a mode that is scattered mostly that way can be far off.", "It would be 115% higher without four-phonon scattering, the same with one isotope of each element, and the same by relaxation times. Tunnelling between modes gives 69% of it, or 0.24 W/(m K), which is left out of the shares of the heat above. Our own correction for the longest sound waves, which phono3py's mesh samples poorly, gives 4% of the conductivity. In grains of 100 nm, whose walls scatter every phonon, it is 0.34 W/(m K), or 100% as much. Of the heat in those grains, tunnelling aside, half is carried below 35 cm⁻¹ and nine tenths below 233, and the lowest three branches carry 24%. Tunnelling isn't calculated again for the mean values without four-phonon scattering, with one isotope of each element and in grains, but is held at 0.24 W/(m K).", "By the fitted force constants, the lowest optical mode at Γ is 15 cm⁻¹, with 94% of its kinetic energy on Hg; and the lowest mode of the waves that double the cell, at R, is 15 cm⁻¹, with 92% of its kinetic energy on Hg. Under 40 cm⁻¹ the fit can be off by tens of cm⁻¹, and can hide a weak instability.", "At 600 K its phonons are strongly damped. Heat then also shifts their frequencies, which is left out, and can change the value by a third or more.", "A separate calculation of its harmonic spectrum, by frozen waves, found no imaginary mode at its own wavevectors."]}, "run_times": {"this_property": ["Drawing of randomly displaced supercells: 1 s on 4 vCPUs (Intel Xeon).", "r²SCAN+rVV10 single point, 58 runs: from 8 s (32 atoms, 2×2×2 k-mesh) to 22 s (40 atoms, 16 k-points) on 16 vCPUs, summing to 12 min.", "r²SCAN+rVV10 single point, 24 runs: from 13 s (24 atoms, 2×2×2 k-mesh) to 21 s (40 atoms, 4 k-points) on 4 vCPUs (AMD EPYC), summing to 6.9 min.", "r²SCAN DFPT permittivity and Born charges with their ground state (8 atoms, 256 k-points, 9×9×9 k-mesh for the density and further k-points of its own for the field's response): 37 s on 16 vCPUs (AMD EPYC).", "phono3py and FourPhonon, phonon Boltzmann transport with three-phonon scattering and randomly sampled four-phonon processes, after a fit of force constants to given forces (8 atoms, 1,331 three-phonon q-points): 63 s on 16 vCPUs (AMD EPYC).", "Together these used 4.0 vCPU-hours."]}}